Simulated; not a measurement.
{"formula": "TiNbGaN", "space_group": "P-6m2", "property": "electric field gradients and quadrupole couplings", "method": {"name": "r²SCAN", "program": "dft", "known_error": "In our tests on 74 crystals, 83 quadrupole couplings of various elements lay typically 10% from the measured ones, and within 25% four times in five, though small ones can be far off."}, "notes": ["The gradients are for atoms at rest. Vzz is the tensor's principal value of largest size. A coupling is the size of eQVzz/h, for the isotope's tabulated quadrupole moment Q (Stone, IAEA, INDC(NDS)-0833, 2021). A site's number counts its element's sites in the structure's order."], "caution": "Some of these results are doubtful; see the notes after them.", "structure": {"cell": {"a": 3.026, "c": 13.565}, "sites": [["Ti", "2g", 0, 0, 0.3415], ["Nb", "2h", "1/3", "2/3", 0.1631], ["Ga", "1a", 0, 0, 0], ["Ga", "1d", "1/3", "2/3", 0.5], ["N", "2i", "2/3", "1/3", 0.2611]], "relaxed_in": "r²SCAN", "starting_structure": "a calculated one from the Open Quantum Materials Database"}, "values": {"sites": {"Ti": {"Vzz_1e21_V_per_m2": 1.05, "asymmetry": 0.0, "isotope": "49Ti", "quadrupole_coupling_size_MHz": 6.29, "highest_NQR_line_MHz": 1.35}, "Nb": {"Vzz_1e21_V_per_m2": 3.22, "asymmetry": 0.0, "isotope": "93Nb", "quadrupole_coupling_size_MHz": 24.9, "highest_NQR_line_MHz": 4.15}, "Ga1": {"Vzz_1e21_V_per_m2": -14.2, "asymmetry": 0.0, "Vzz_axis": "along c", "isotope": "69Ga", "quadrupole_coupling_size_MHz": 58.7, "highest_NQR_line_MHz": 29.4}, "Ga2": {"Vzz_1e21_V_per_m2": -14.4, "asymmetry": 0.0, "Vzz_axis": "along c", "isotope": "69Ga", "quadrupole_coupling_size_MHz": 59.6, "highest_NQR_line_MHz": 29.8}, "N": {"Vzz_1e21_V_per_m2": 0.15, "asymmetry": 0.0, "isotope": "14N", "quadrupole_coupling_size_MHz": 0.076, "highest_NQR_line_MHz": 0.057}}}, "ground_state": {"method": "r²SCAN", "program": "dft", "energy_above_hull_meV_per_atom": 110, "magnetic_order": "none"}, "notes_on_the_results": {"notes": ["By Löwdin's projections, Ga1's p orbital along the axis of Vzz holds 0.99 electrons, and the two across it 0.63 each on average; Ga2's p orbital along the axis of Vzz holds 1.07 electrons, and the two across it 0.67 each on average. These counts move charge from anions to cations, so they compare only between sites with like neighbours, and to about 0.03 electron. In our tests such counts followed large changes of a gradient, but not always those of about 10%.", "At Ti, Nb and N, a coarser mesh of k-points may change the gradient by up to a quarter, or by 0.04 × 10²¹ V/m² where it is small."]}, "run_times": {"this_property": ["r²SCAN single point with electric field gradients (8 atoms, 4,374 k-points): 35 s on 16 vCPUs (Intel Xeon).", "r²SCAN single point with electric field gradients (8 atoms, 2,205 k-points): 32 s on 4 vCPUs (AMD EPYC).", "r²SCAN single point (8 atoms, 1,024 k-points): 28 s on 4 vCPUs (AMD EPYC).", "Together these used 13 vCPU-minutes."]}}